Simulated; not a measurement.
{"formula": "SmRh2Sn4", "space_group": "Pnma", "property": "electric field gradients and quadrupole couplings", "method": {"name": "r²SCAN", "program": "our DFT code", "known_error": "In our tests on 74 crystals, 83 quadrupole couplings of various elements lay typically 10% from the measured ones, and within 25% four times in five, though small ones can be far off."}, "notes": ["The gradients are for atoms at rest. Vzz is the tensor's principal value of largest size. A site's number counts its element's sites in the structure's order.", "Spin–orbit coupling is left out, which can move the gradients at and beside Sn. In our tests it moved some heavy elements' by next to nothing, and Bi's in Bi₂Se₃ by over half.", "In our tests on five metals of lanthanides with 4f in the core, each relaxed in both codes, our DFT code's and VASP's gradients at atoms other than the lanthanide and Pt differed by up to a quarter, and small ones and their asymmetries by more.", "The remaining notes are on the crystal's structure and ground state.", "Sm is calculated as trivalent, with its 4f electrons held in the core, so their moment and levels are left out. Its PAW file is pslibrary's, regenerated with an added f projector that was set by agreement with VASP.", "The ground state's values with spin–orbit coupling are our DFT code's without it, plus the changes that VASP finds in r²SCAN, since our DFT code can't add it with our PAW files that hold 4f electrons in the core."], "caution": "Some of these results are doubtful; see the notes after them.", "structure": {"cell": {"a": 18.411, "b": 4.454, "c": 7.225}, "sites": [["Sm", "4c", 0.1422, 0.25, 0.004], ["Rh", "4c", 0.213, 0.25, 0.5189], ["Rh", "4c", 0.4658, 0.25, 0.7519], ["Sn", "4c", 0.0668, 0.25, 0.4765], ["Sn", "4c", 0.3047, 0.25, 0.2257], ["Sn", "4c", 0.3184, 0.25, 0.8041], ["Sn", "4c", 0.4676, 0.25, 0.3702]], "relaxed_in": "r²SCAN", "starting_structure": "a calculated one from the Materials Project"}, "values": {"sites": {"Sm": {"Vzz_1e21_V_per_m2": null}, "Rh1": {"Vzz_1e21_V_per_m2": -2.08, "asymmetry": 0.71, "Vzz_axis": "along b"}, "Rh2": {"Vzz_1e21_V_per_m2": -2.4, "asymmetry": 0.97, "Vzz_axis": "along b"}, "Sn1": {"Vzz_1e21_V_per_m2": -7.63, "asymmetry": 0.08}, "Sn2": {"Vzz_1e21_V_per_m2": 15.3, "asymmetry": 0.26}, "Sn3": {"Vzz_1e21_V_per_m2": 6.96, "asymmetry": 0.24}, "Sn4": {"Vzz_1e21_V_per_m2": 15.9, "asymmetry": 0.26}}}, "ground_state": {"method": "r²SCAN", "program": "our DFT code", "energy_above_hull_meV_per_atom": 0, "magnetic_order_without_4f_moments": "none"}, "notes_on_the_results": {"notes": ["In 10²¹ V/m², Vzz comes out as +6.85 (asymmetry 0.31) at Sm. That isn't given as a value, since the 4f electrons are frozen as a round shell, which leaves out their own gradient.", "At Rh1, a coarser mesh of k-points changes the gradient by 5%.", "At Rh2, a coarser mesh of k-points changes the gradient by 11%.", "By Löwdin's projections, Rh1's d orbitals hold 8.50 electrons, and dxy + dx²−y² − (dxz + dyz)/2 − dz² is −0.02, with z along the axis of Vzz; Rh2's d orbitals hold 8.49 electrons, and dxy + dx²−y² − (dxz + dyz)/2 − dz² is −0.02, with z along the axis of Vzz. These counts move charge from anions to cations, so they compare only between sites with like neighbours, and to about 0.03 electron. A positive imbalance makes Vzz more positive, but uneven p orbitals, which aren't counted, often outweigh it.", "At Sn1, Sn2, Sn3 and Sn4, a coarser mesh of k-points may change the gradient by up to a quarter, or by 0.04 × 10²¹ V/m² where it is small.", "Where the asymmetry is near 1, Vzz's sign and axis say little."]}, "run_times": {"this_property": ["Our DFT code, r²SCAN single point with electric field gradients, 2 runs (28 atoms): 38 s (100 k-points) and 42 s (160 k-points) on 16 vCPUs (AMD EPYC).", "Our DFT code, r²SCAN single point (28 atoms, 160 k-points): 67 s on 16 vCPUs (AMD EPYC).", "Together these used 39 vCPU-minutes."]}}